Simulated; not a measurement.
{"reaction": "Ti(OiPr)4 + H2 → TiH(OiPr)3 + iPrOH", "what": "Exchange of OiPr in tetraisopropoxotitanium (TTIP) with H2, in the gas", "ligands": {"OiPr": "isopropoxo"}, "about": "Each species is calculated as one uncharged molecule in vacuum, in its lowest form found, whatever its form in a real solid, liquid or vapour. Molecules are chosen to fill series, and some have never been made.", "series": ["Exchange of X in TiX4 with H2, in the gas", "Exchange of OiPr in Ti(OiPr)4 with a co-reactant, in the gas"], "method": {"program": "The DFT code, in Gaussian basis sets, with all electrons and scalar relativity (X2C).", "structures": "Shapes, conformers and spins were searched with the learned potential OrbMol-v2. The lowest few of each spin were then relaxed in PBE0-D3(BJ), which also gave the harmonic vibrations. That used x2c-TZVPPall on C and H, and the energies' basis on other atoms.", "energies": "Single points on those structures, each with a search for lower electronic states, in x2c-TZVPPall (quadruple zeta from K on) with added diffuse functions, and with no counterpoise correction. Open shells are unrestricted, and so is a singlet where that lowers it. Each species has the spin that is lowest in ωB97M-V, which is the main method. ωB97M(2) is a double hybrid.", "thermal_terms": "An ideal gas at 1 bar, of rigid rotors with PBE0-D3(BJ)'s unscaled harmonic vibrations. The entropy of modes under about 100 cm⁻¹ is damped by Grimme's formula. Only one conformer counts, so entropies and free energies of floppy molecules are rough. All the methods share these terms, and the spin–orbit shift.", "charges_and_bond_orders": "Intrinsic charges and spin populations come from the DFT code's own form of intrinsic atomic orbitals, and bond orders are Wiberg–Mayer indices in similar orbitals.", "spin_orbit_coupling": "Only degenerate radicals' first-order lowering is counted, from their PBE0 orbitals, or for a free atom from the DFT code's built-in PBE atom."}, "check_against_measurements": "This reaction counts as unchecked, as the check had too few cases like it. On 30 measured exchange enthalpies (nearly all the mean, per ligand, of replacing all of a centre's halides, methyls or hydrides with HF or water), ωB97M-V is off by a mean of 5 kJ/mol (11%), and passes the marks that were set beforehand.", "check_of_the_search": "Of 139 random reactions that were searched again, with 2.5 times the effort and other random starts, 0 of 263 species and 2 of 32 saddles came out over 4 kJ/mol lower. The largest fall in a barrier was 41 kJ/mol (13%). The reaction enthalpies moved by a mean of 0.1 kJ/mol (0.04%). That leaves out 1 whose repeat hadn't ended.", "products_less_reactants": {"enthalpy_at_298_K_kJ_per_mol": {"ωB97M-V": 136.4, "PBE0-D3(BJ)": 138.9, "r²SCAN-D4": 153.7, "ωB97M(2)": 144.0}, "agreement": "The 4 values agree on its sign. They span 17 kJ/mol, or 13% of ωB97M-V's.", "its_parts_kJ_per_mol": {"ωB97M-V electronic energy": 126.0, "spin–orbit shift": 0.0, "PBE0-D3(BJ) zero-point energy": 17.0, "heating to 298 K": -6.5}, "PBE0-D3(BJ)_entropy_at_298_K_J_per_mol_K": 82, "ωB97M-V_Gibbs_energy_at_1_bar_kJ_per_mol": {"298 K": 112, "500 K": 94, "700 K": 76}, "D3(BJ)_dispersion's_part_of_PBE0's_value_kJ_per_mol": 18.9}, "barrier": {"path": "One step, in the reactant's spin, in which one molecule of the co-reactant binds to the centre, and passes a hydrogen to the leaving ligand's donor atom. No other mechanism was searched, and one may be faster.", "search": "It's the lowest found in 48 tries with the learned potential OrbMol-v2, refined in PBE0-D3(BJ). Only the potential's own saddle, which lies close by, was followed downhill to both sides.", "check_against_measurements": "This kind of step is unchecked, as the check had no such case. A check on 9 measured activation energies (of β-hydride elimination from alkyls of B, Al and Ga, and of the decay of SiH4, Si2H6 and GeH4) missed its marks, as only 5 gave a saddle in PBE0. With ωB97M-V added for such saddles, 9 of the same cases give one, and ωB97M-V is off by a mean of 10 kJ/mol (6.3%), and most on Si2H6, whose saddle lies under its products. Its changes between like molecules are 83% off, and too few are clear for a verdict.", "from_the_separate_reactants_to_the_saddle_without_tunnelling": {"enthalpy_at_298_K_kJ_per_mol": {"ωB97M-V": 145.2, "PBE0-D3(BJ)": 134.3, "r²SCAN-D4": 133.8, "ωB97M(2)": 143.9}, "agreement": "The 4 values agree on its sign. They span 11 kJ/mol, or 8% of ωB97M-V's.", "its_parts_kJ_per_mol": {"ωB97M-V electronic energy": 142.7, "spin–orbit shift": 0.0, "PBE0-D3(BJ) zero-point energy": 9.7, "heating to 298 K": -7.2}, "PBE0-D3(BJ)_entropy_at_298_K_J_per_mol_K": -116, "ωB97M-V_Gibbs_energy_at_1_bar_kJ_per_mol": {"298 K": 180, "500 K": 204, "700 K": 228}, "D3(BJ)_dispersion's_part_of_PBE0's_value_kJ_per_mol": -2.0}, "saddle_in_PBE0-D3(BJ)": {"imaginary_wavenumber_cm⁻¹": 1113, "breaking": [{"bond": "H–H", "length_Å": 1.014, "order": 0.45}, {"bond": "Ti–O", "length_Å": 2.029, "order": 0.48}], "forming": [{"bond": "O–H", "length_Å": 1.229, "order": 0.37}, {"bond": "Ti–H", "length_Å": 1.946, "order": 0.3}], "moving_hydrogen's_intrinsic_charge_e": 0.22, "centre's_intrinsic_charge_e": 1.44, "atoms_Å": "Ti 0.000 0.000 0.000; C -2.801 -2.091 1.885; C -2.021 -2.234 0.593; C -1.614 -3.670 0.327; O -0.877 -1.427 0.644; H -3.716 -2.686 1.850; H -3.073 -1.049 2.054; H -2.200 -2.434 2.730; H -2.649 -1.882 -0.237; H -2.493 -4.314 0.261; H -1.059 -3.747 -0.609; H -0.977 -4.037 1.136; C 2.027 1.954 -2.497; C 0.585 1.517 -2.639; C -0.211 2.426 -3.552; O -0.019 1.514 -1.351; H 2.563 1.276 -1.834; H 2.072 2.962 -2.081; H 2.524 1.957 -3.470; H 0.569 0.496 -3.043; H -0.213 3.445 -3.158; H -1.246 2.089 -3.635; H 0.224 2.442 -4.554; C 3.375 -2.145 -0.550; C 1.890 -2.160 -0.856; C 1.596 -2.711 -2.238; O 1.386 -0.852 -0.760; H 3.787 -3.155 -0.591; H 3.903 -1.525 -1.277; H 3.556 -1.739 0.446; H 1.375 -2.780 -0.110; H 2.085 -2.100 -2.999; H 1.958 -3.737 -2.332; H 0.522 -2.706 -2.430; C 1.841 -0.336 2.968; C 0.847 0.798 2.802; C -0.380 0.620 3.674; O 0.464 0.914 1.454; H 1.370 -1.287 2.706; H 2.704 -0.184 2.319; H 2.189 -0.396 4.001; H 1.340 1.742 3.067; H -0.101 0.595 4.729; H -0.884 -0.315 3.424; H -1.079 1.443 3.520; H -1.738 0.303 -0.819; H -1.118 0.970 -1.265"}}, "rates": {"method": "Transition-state theory for this one path, with no tunnelling or recrossing, for a free precursor molecule in 100 Pa of the co-reactant. It's capped where the step or its reverse would outrun the collisions of hard spheres 5 Å across. It's the forward rate alone, in the high-pressure limit, so a small molecule at a reactor's pressure can be far slower, and a surface far faster. The rates aren't checked against measurements, and an error of 10 kJ/mol changes one 8-fold at 300 °C. The methods share their entropies, whose error can be tenfold too, and isn't in the spread.", "200 °C": {"log10_of_the_rate_per_s": {"ωB97M-V": -12.1, "PBE0-D3(BJ)": -10.9, "r²SCAN-D4": -10.9, "ωB97M(2)": -12.0}, "spread_across_methods_in_powers_of_ten": 1.3, "in_ωB97M-V": {"set_by": "the saddle", "ΔH_kJ_per_mol": 143, "log10_of_the_prefactor_of_exp(−ΔH/RT)_per_s": 3.6}}, "300 °C": {"log10_of_the_rate_per_s": {"ωB97M-V": -9.3, "PBE0-D3(BJ)": -8.3, "r²SCAN-D4": -8.2, "ωB97M(2)": -9.2}, "spread_across_methods_in_powers_of_ten": 1.0, "in_ωB97M-V": {"set_by": "the saddle", "ΔH_kJ_per_mol": 142, "log10_of_the_prefactor_of_exp(−ΔH/RT)_per_s": 3.6}}, "400 °C": {"log10_of_the_rate_per_s": {"ωB97M-V": -7.3, "PBE0-D3(BJ)": -6.4, "r²SCAN-D4": -6.4, "ωB97M(2)": -7.2}, "spread_across_methods_in_powers_of_ten": 0.9, "in_ωB97M-V": {"set_by": "the saddle", "ΔH_kJ_per_mol": 141, "log10_of_the_prefactor_of_exp(−ΔH/RT)_per_s": 3.7}}}, "species": [{"species": "Ti(OiPr)4", "name": "tetraisopropoxotitanium (TTIP)", "formula": "C12H28O4Ti", "spin": "singlet", "starts_relaxed": {"by the learned potential": 56, "by DFT, until clearly higher": 2}, "in_PBE0-D3(BJ)": {"bonds_to_the_centre": [{"ligand": "OiPr", "count": 4, "distances_Å": {"Ti–O": 1.792}, "bond_order": 0.98, "relaxed_force_constant_N_per_m": 344, "ligand's_intrinsic_charge_e": -0.37}], "angles_degrees": {"O–Ti–O": [108, 109, 110, 111]}, "centre's_charge_e": {"intrinsic": 1.48, "Bader": 2.32}, "dipole_moment_D": 1.73, "highest_filled_level_eV": -7.33, "orbital_gap_eV": 6.83, "zero_point_energy_kJ_per_mol": 1031.8, "entropy_at_298_K_J_per_mol_K": 687, "strongest_harmonic_infrared_bands_[cm⁻¹,km/mol]": [[626, 299], [1033, 577], [1175, 992], [1192, 406], [3129, 300]], "atoms_Å": "Ti 0.000 0.000 0.000; C -1.862 -3.023 0.758; C -2.476 -1.800 0.104; C -2.776 -2.026 -1.366; O -1.633 -0.690 0.260; H -2.532 -3.881 0.680; H -1.664 -2.831 1.813; H -0.916 -3.273 0.273; H -3.416 -1.559 0.619; H -3.481 -2.850 -1.496; H -3.209 -1.130 -1.812; H -1.857 -2.272 -1.905; C -1.978 2.315 -1.919; C -0.645 1.803 -2.430; C -0.793 0.951 -3.676; O 0.007 1.066 -1.431; H -1.836 2.925 -1.026; H -2.628 1.476 -1.659; H -2.476 2.921 -2.678; H -0.002 2.662 -2.665; H -1.430 0.089 -3.467; H 0.180 0.590 -4.010; H -1.245 1.527 -4.486; C 3.101 -0.879 -1.675; C 2.093 -1.902 -1.184; C 1.335 -2.549 -2.328; O 1.195 -1.304 -0.287; H 3.828 -1.343 -2.345; H 2.588 -0.080 -2.215; H 3.637 -0.438 -0.834; H 2.626 -2.684 -0.627; H 0.795 -1.788 -2.896; H 2.019 -3.064 -3.005; H 0.615 -3.275 -1.948; C 0.696 3.345 1.372; C 1.264 2.027 1.865; C 2.691 1.812 1.394; O 0.444 0.967 1.453; H 0.702 3.369 0.280; H -0.332 3.468 1.716; H 1.288 4.185 1.740; H 1.254 2.027 2.963; H 3.351 2.590 1.784; H 2.736 1.841 0.302; H 3.061 0.842 1.730"}}, {"species": "H2", "name": "hydrogen", "formula": "H2", "smiles": "[H][H]", "spin": "singlet"}, {"species": "TiH(OiPr)3", "name": "hydridotriisopropoxotitanium", "formula": "C9H22O3Ti", "spin": "singlet", "starts_relaxed": {"by the learned potential": 48, "by DFT, until clearly higher": 2}, "in_PBE0-D3(BJ)": {"bonds_to_the_centre": [{"ligand": "H", "count": 1, "distances_Å": {"Ti–H": 1.704}, "bond_order": 0.84, "relaxed_force_constant_N_per_m": 170, "ligand's_intrinsic_charge_e": -0.32}, {"ligand": "OiPr", "count": 3, "distances_Å": {"Ti–O": 1.771}, "bond_order": 1.03, "relaxed_force_constant_N_per_m": 398, "ligand's_intrinsic_charge_e": -0.34}], "angles_degrees": {"H–Ti–O": [105, 106], "O–Ti–O": [113]}, "centre's_charge_e": {"intrinsic": 1.33, "Bader": 2.19}, "dipole_moment_D": 3.16, "highest_filled_level_eV": -7.63, "orbital_gap_eV": 7.0, "zero_point_energy_kJ_per_mol": 791.2, "entropy_at_298_K_J_per_mol_K": 595, "strongest_harmonic_infrared_bands_[cm⁻¹,km/mol]": [[675, 260], [1047, 372], [1176, 627], [1193, 199], [1733, 352]], "atoms_Å": "Ti 0.000 0.000 0.000; H 1.066 1.257 0.434; C -1.876 -2.038 2.366; C -0.362 -2.069 2.298; C 0.175 -3.458 2.017; O 0.099 -1.184 1.313; H -2.240 -2.681 3.169; H -2.303 -2.390 1.423; H -2.232 -1.023 2.544; H 0.043 -1.720 3.257; H 1.264 -3.442 1.958; H -0.119 -4.153 2.806; H -0.218 -3.829 1.067; C -3.765 -0.053 -0.706; C -2.777 1.091 -0.822; C -2.473 1.443 -2.264; O -1.595 0.761 -0.142; H -4.715 0.209 -1.175; H -3.371 -0.943 -1.203; H -3.951 -0.296 0.341; H -3.196 1.972 -0.320; H -1.757 2.265 -2.315; H -2.042 0.582 -2.780; H -3.383 1.742 -2.788; C 2.244 -2.369 -1.686; C 1.078 -1.671 -2.357; C -0.058 -2.625 -2.673; O 0.605 -0.630 -1.544; H 3.037 -1.655 -1.461; H 2.652 -3.148 -2.333; H 1.919 -2.829 -0.751; H 1.425 -1.212 -3.291; H 0.274 -3.410 -3.355; H -0.889 -2.093 -3.137; H -0.418 -3.097 -1.755"}}, {"species": "iPrOH", "name": "isopropanol", "formula": "C3H8O", "smiles": "CC(C)O", "spin": "singlet"}], "run_times": ["search over shapes, conformers and spins, with the learned potential OrbMol-v2, 4 runs (2 to 45 atoms): 10 to 1,999 s each on 4 vCPUs (AMD EPYC, Intel Xeon).", "PBE0-D3(BJ) relaxations and vibrations, in the DFT code, 2 runs (35 to 45 atoms): 253 to 665 s each on 16 vCPUs (AMD EPYC).", "single points in four functionals, with PBE0's charges and bond orders, in the DFT code, 3 runs (35 to 47 atoms): 182 to 293 s each on 16 vCPUs (AMD EPYC).", "PBE0-D3(BJ) relaxations and vibrations, in the DFT code, 2 runs (2 to 12 atoms): 3 to 21 s each on 4 vCPUs (AMD EPYC).", "single points in four functionals, with PBE0's charges and bond orders, in the DFT code, 2 runs (2 to 12 atoms): 10 to 40 s each on 4 vCPUs (AMD EPYC).", "search for the saddle point, with the learned potential OrbMol-v2 (47 atoms): 3,260 s on 4 vCPUs (AMD EPYC).", "PBE0-D3(BJ) saddle search and vibrations, in the DFT code (47 atoms): 408 s on 16 vCPUs (AMD EPYC)."]}